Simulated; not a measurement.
{"formula": "LaNiTeO6", "space_group": "C2", "property": "magnetic ground state among collinear orders", "method": {"name": "r²SCAN+U (U = 2.4 eV on Ni)", "program": "dft", "known_error": "On oxides and halides with a U in our tests, it told rightly whether a magnet has a net moment or is an antiferromagnet in 158 of 184, missed measured ordered moments by 0.3 μB on average, and gave an order to 10 of 11 that really have none. Its competing phases and elements may have used one too. Put on one zero, their energies agreed within 0.13 meV per atom in nine of ten, but about one magnetic run in fifty ended in another state."}, "notes": ["The moments are spins alone, and a site's is that within a sphere whose radius is about 0.4 of its atom's shortest bond.", "A label such as O1 counts that element's sites, in the structure's order.", "The values with spin–orbit coupling rest on a further run, with no atom moved and the spins started along c. All the others leave it out.", "In our tests on oxides, the gap in r²SCAN with a U missed measured ones by 0.5 eV on average, and was about as often too wide as too narrow."], "caution": "Some of these results are doubtful; see the notes after them.", "structure": {"cell": {"a": 5.211, "b": 8.67, "c": 5.25, "beta": 91.53}, "sites": [["La", "2a", 0, 0, 0], ["Ni", "2b", 0, 0.6725, 0.5], ["Te", "2b", 0, 0.336, 0.5], ["O", "4c", 0.1257, 0.509, 0.7034], ["O", "4c", 0.1738, 0.1968, 0.7231], ["O", "4c", 0.1887, 0.8226, 0.6947]], "relaxed_in": "r²SCAN+U (U = 2.4 eV on Ni)", "starting_structure": "a calculated one from the Alexandria database"}, "values": {"magnetic_order": "ferromagnetic", "kind_of_order_is_decided_in_this_method": false, "net_moment_μB_per_formula_unit": 1.0, "magnetisation_T": 0.098, "site_moments_μB": {"Ni": 0.99, "O1": -0.05, "O2": 0.06}, "with_spin_orbit": {"sizes_of_spin_moments_μB": {"Ni": 0.99}, "net_spin_moment_μB_per_formula_unit": 1.0}, "without_it_on_the_same_k_points": {"sizes_of_spin_moments_μB": {"Ni": 0.99}, "net_spin_moment_μB_per_formula_unit": 1.0}, "list_of_orders": [{"order": "parallel spins", "energy_meV_per_magnetic_atom": 0}, {"order": "spins opposed in none of the Ni–Ni pairs at 5.06 Å, all at 5.25 Å and all at 7.24 Å", "energy_meV_per_magnetic_atom": 0.3}, {"order": "spins opposed in all of the Ni–Ni pairs at 5.06 Å, all at 5.25 Å and none at 7.24 Å", "energy_meV_per_magnetic_atom": 2.5}, {"order": "spins opposed in all of the Ni–Ni pairs at 5.06 Å, none at 5.25 Å and all at 7.24 Å", "energy_meV_per_magnetic_atom": 2.6}]}, "ground_state": {"method": "r²SCAN+U", "program": "dft", "energy_above_hull_meV_per_atom": 0}, "notes_on_the_results": {"notes": ["By their coarse meshes of k-points, the list's energies can be several meV off.", "The magnetic order is undecided, since the lowest states are too close to rank with confidence. One of them has opposed spins and no net moment, and the values are for another.", "This is the lowest state found from nine collinear starts. The list's distances and energies, per Ni, are from rougher runs with fewer k-points, on the structure relaxed from parallel spins. With the full k-points, and relaxed only where that promised a gain, the best other state lies 0.3 meV per Ni higher. The gap depends on the order: in r²SCAN+U and on the same k-points, another state, with opposed spins and no net moment, has a gap that is 0.11 eV wider. In the rougher runs, an opposed order at +2.5 meV per Ni has a gap in r²SCAN+U that is 0.26 eV wider than parallel spins'. The list leaves out further states, from +3.0 up.", "The electrons with a U may settle in several states, and this is the lowest that a search found in this cell. A run that starts from free atoms' orbitals, with high parallel spins, ends instead in another insulating state with moments of 2.0 μB. That lies 79 meV per atom above the lowest state that a search of the orbitals finds, with both on a starting guess that a learned potential had relaxed and DFT hadn't."]}}